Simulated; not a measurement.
{"formula": "TlSbP2S6", "space_group": "P2_1", "property": "point defect", "of": {"defect": "N on S's site", "site": ["S", "2a", 0.1683, 0.4069, 0.5206]}, "method": {"name": "DD-RSH-CAM supercell at one k-point, with the atoms held where r²SCAN+rVV10 left them after a search in PBEsol, and corrected for its size", "program": "VASP 6.6.1, with our DFT code for the band gap and the permittivities, and pydefect 0.10.1 for the correction", "known_error": "Four deep acceptors' levels were 0.4 to 1.2 eV deeper than measured."}, "notes": ["Only the nearest neighbours are listed, so longer bonds may be left out.", "The remaining notes are on the crystal's structure and ground state.", "The gap in r²SCAN+rVV10 is typically 20 to 30% too narrow, by our tests."], "caution": "Some of these results are doubtful; see the notes after them.", "structure": {"cell": {"a": 6.592, "b": 7.667, "c": 9.597, "beta": 91.13}, "sites": [["Tl", "2a", 0.1898, 0, 0.006], ["Sb", "2a", 0.3159, 0.7119, 0.4834], ["P", "2a", 0.1939, 0.2917, 0.3259], ["P", "2a", 0.3002, 0.5106, 0.1916], ["S", "2a", 0.0707, 0.7062, 0.7529], ["S", "2a", 0.0897, 0.6964, 0.2291], ["S", "2a", 0.1683, 0.4069, 0.5206], ["S", "2a", 0.3309, 0.4247, 0.0003], ["S", "2a", 0.4123, 0.1014, 0.3245], ["S", "2a", 0.441, 0.0863, 0.6991]], "relaxed_in": "r²SCAN+rVV10", "starting_structure": "a calculated one from the Materials Project"}, "values": {"host_band_gap_eV": 2.92, "stable_charges": null, "transition_levels": [{"charges": "+1/-1", "above_valence_band_eV": null, "below_conduction_band_eV": null}, {"charges": "-1/-3", "above_valence_band_eV": null, "below_conduction_band_eV": null}]}, "ground_state": {"method": "r²SCAN+rVV10", "program": "our DFT code", "energy_above_hull_meV_per_atom": 0, "magnetic_order": "none"}, "notes_on_the_results": {"notes": ["Charges from +1 to −3 were calculated, in a supercell of 60 atoms whose images lie 10.1 Å apart. There, at one mean-value k-point, away from Γ, VASP relaxed 18 defect structures with PBEsol, and then, with r²SCAN+rVV10, the best at each charge that the defect held. A relaxation stops, often at its first step in the second functional, once it is predicted to gain under 4 meV more in the first or 8 meV in the second, and that gain is counted. One that runs out of steps may have up to 50 meV left. The size correction (after Kumagai and Oba) uses a static permittivity of 13 to 24 by axis. Of three sites it is on the one that is lowest at a charge of −1, by 0.45 and 1.01 eV in PBEsol. Its other charges were started only there, and on another site its levels may differ. Of the six sites that S has, only three were calculated.", "VASP then ran DD-RSH-CAM on five of the defect's structures and on the perfect cell, with the atoms held. Those are the states that were stable in r²SCAN or might become so, and the hybrid hasn't tested any other charge. The valence-band top is the perfect cell's highest level, moved by r²SCAN's step from its k-point to the true top, and the gap of 2.9 eV is DD-RSH-CAM's by our DFT code. These values leave out spin–orbit coupling, which narrows the ground state's gap by 0.06 eV. DD-RSH-CAM's share of exact exchange falls from 100% at short range to 15% at long range, which is the inverse of the crystal's electronic permittivity, and is half way between at 0.4 Å.", "The study in r²SCAN has these doubts. At a charge of −3, but for the move of the conduction-band bottom to HSE06's, electrons are bound hardly more deeply than in the perfect crystal, if at all, and may lie on the host. So that charge isn't counted. Whether a charge more negative than −1 is stable isn't known, since that turns on an energy that this method can't give. The hybrid ran only on its structures, so a level beside a charge of −3 isn't settled here either.", "As the Fermi level rises through the gap, the defect's charge seems to go from +1 to −1, then −3. (+1/−1) isn't settled: at a charge of 0, its hole might trap itself in so polar a crystal, and no distortion that would trap it was calculated. Whatever that state's energy, the charges +1 and −1 cross 0.64 eV above the valence-band top and 2.27 eV below the conduction-band bottom, so the acceptor level is at least that deep. The charge of +1 may not be stable at all, since the state at a charge of 0 may lie lower. (−1/−3) isn't settled, and came out 2.53 eV above the valence-band top and 0.38 eV below the conduction-band bottom. It takes more than one electron at once (negative U), and there the charge −2 lies 0.18 eV higher.", "Counting from the valence-band top, the study from r²SCAN+rVV10's energies, in HSE06's gap of 2.6 eV, has (+1/−1) unsettled at 0.55 eV; (−1/−3) at 2.28 eV. That puts (−1/−3) 0.35 eV below HSE06's conduction-band bottom. Not all of that study's levels are settled.", "At a charge of −1, it has 1 P at 1.64 Å, where S had 1 P at 2.08 Å, and lies 0.9 Å off the site. At a charge of −3, it has 1 P at 1.64 Å, where S had 1 P at 2.08 Å, and lies 0.8 Å off the site, and one Sb atom has moved 1.0 Å towards the defect's site. At a charge of +1, it has 1 P at 1.54 Å, where S had 1 P at 2.08 Å, and lies 0.6 Å off the site.", "At a charge of −3, DD-RSH-CAM leaves a force of 0.9 eV/Å, net of any in the perfect cell, on an atom, so that state might gain up to some tenths of an eV by relaxing."]}, "run_times": {"this_property": ["Our DFT code, r²SCAN DFPT permittivity and Born charges with their ground state (20 atoms, 36 k-points, further k-points of its own for the field's response): 11 min on 4 vCPUs (AMD EPYC 7R43).", "Our DFT code, RPA@r²SCAN dielectric matrix at one q-point with its ground state (20 atoms, 2 k-points, 2,023 empty bands, 150 eV screening cutoff): 2.7 min on 16 vCPUs (Intel Xeon).", "Our DFT code, DD-RSH-CAM single point (20 atoms, 24 k-points): 2.6 min on 32 vCPUs (Intel Xeon).", "Our DFT code, DD-RSH-CAM's screened stand-in single point with band energies (20 atoms, 24 k-points, bands at 3 k-points): 2.4 min on 32 vCPUs (Intel Xeon).", "Our DFT code, r²SCAN single point (20 atoms, 24 k-points): 18 s on 4 vCPUs (AMD EPYC).", "Our DFT code, r²SCAN single point (20 atoms, 80 k-points): 13 s on 16 vCPUs (AMD EPYC).", "Our DFT code, r²SCAN single point with band energies, 3 runs (20 atoms, 24 k-points): from 12 s (bands at 20 k-points) to 23 s (bands at 74 k-points) on 16 vCPUs (AMD EPYC), summing to 51 s.", "Our DFT code, HSE06 single point with band energies (20 atoms, 24 k-points, bands at 3 k-points): 1.8 min on 32 vCPUs (Intel Xeon).", "Our DFT code, r²SCAN single point with band energies (20 atoms, 36 k-points, bands at 4 k-points): 36 s on 4 vCPUs (Intel Xeon).", "Our DFT code, r²SCAN DFPT Γ-point phonons, permittivity and Born charges with their ground state (20 atoms, 36 k-points, further k-points of its own for the field's response): 67 s on 16 vCPUs (AMD EPYC).", "pydefect, finite-size charge corrections, 53 runs: 1 to 4 s each on 4 vCPUs (AMD EPYC), summing to 1.9 min.", "Its runs, timed or not, include those on the perfect crystal, and the semilocal search for the defect's structures."]}}